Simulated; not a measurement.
{"title": "On fluorinated monoclinic HfO₂(-111), with 18.3 F per nm², one Hf atom takes 2 dmae in exchange for the surface's halide", "sort": "ligand exchange", "process": "A model of a step in thermal atomic layer etching. Materials and reagents are varied systematically, so this pair needn't be a known or workable etch.", "surface": "fluorinated monoclinic HfO₂(-111), with 18.3 F per nm². The reacting atom is one of the top Hf atoms, chosen for its bonds to F. As prepared it has 5 F and 3 O as neighbours, of which 1 F is terminal. But the starting surface here is a rebuilt form that a search found, 1.19 eV below the prepared one in r²SCAN+rVV10, in which the Hf atom has already come out onto the surface, 6.3 Å from its site, and has 6 F as neighbours. An O and an F have also traded sites 8 Å from that atom, which gives 0.2 eV of that gain.", "notation": "Each energy is that of its equation's right side less the left, so it's negative where energy is released. What isn't in square brackets is a gas. dmae is 2-dimethylaminoethoxide.", "series": [{"series": "On fluorides and fluorinated surfaces, a metal atom takes 2 dmae in exchange for the surface's halide", "what_changes": "the surface", "here": "fluorinated monoclinic HfO₂(-111), with 18.3 F per nm²"}, {"series": "On fluorinated monoclinic HfO₂(-111), with 18.3 F per nm², one Hf atom takes 2 of an anionic ligand in exchange for the surface's halide", "what_changes": "the ligand", "here": "dmae"}, {"series": "On fluorinated monoclinic HfO₂(-111), with 18.3 F per nm², one Hf atom takes one dmae after another", "what_changes": "their number", "here": 2}], "method": {"slab": "The slab was cut from the bulk crystal, with 3 trilayers, of which the lowest is held. Some of the top layer's O were each exchanged for two F, at places that were sought with the learned potential PET-MAD and ranked in r²SCAN+rVV10. That layer is an oxyfluoride, with about a quarter of the F below the surface. Its back has the same ending, which is held too. For this record DFT relaxed all but the 48 held atoms of the slab's 132 (Hf₃₆O₄₈F₄₈), in a periodic cell of 11.87 by 12.09 Å at 114° (1.31 nm²) that is 30 Å high.", "dft": "Plane-wave PAW DFT in our DFT code, with a cutoff of 570 eV (around which the plane waves fade out), the Γ point alone, Gaussian smearing of 0.02 eV and a dipole correction. Each gas is one molecule in a box, at the same cutoff. Structures were converged on r²SCAN+rVV10's own forces, to 0.03 eV/Å unless a doubt says otherwise, by our optimiser, in which a learned potential only chooses the next point. Each energy is then a single point with a search for lower electronic states, magnetic ones included. The values in HSE06-D3(BJ), rev-vdW-DF2, RPBE and ωB97M-V are such single points on r²SCAN+rVV10's structures, and not those methods' own minima or saddles. RPBE has no dispersion term, so can put a state that dispersion binds, as it does a large adsorbed molecule, far too high.", "search": "Each changed surface was searched with the potential PET-MAD-S 1.6, learned from r²SCAN without spin, with D3(BJ) added, in 432 to 816 relaxations from random starts, short hot dynamics, ligands placed anew and hops of anions. Only forms in which every ligand is whole and bonded to the reacting atom, and no other metal atom has moved by over 1.6 Å, were counted. Those counts include a deeper search, from new starts and with more moves of anions, for the starting surface, the surface with 1 dmae on its Hf atom and 1 F fewer, the surface with 2 dmae on its Hf atom and 2 F fewer and the surface without its Hf atom and 4 F. The prepared surface stays the start unless DFT puts another form over 0.1 eV lower. A further search began from a form of the state before that DFT had relaxed. More starts were then made from these states' forms and their relatives' (with other ligands, or more or fewer, on this slab or a like one), and most were first relaxed and ranked with a second learned potential. Such a start led DFT to the given form of [the starting surface], [the surface with 1 dmae on its Hf atom and 1 F fewer], [the surface with 2 dmae on its Hf atom and 2 F fewer] and [the surface without its Hf atom and 4 F]. This record's counts and times leave out that ranking, and the starts that weren't kept. Molecules' shapes and spins were searched with the learned potential OrbMol-v2. DFT relaxed the lowest one or few of each, and its own lowest is given. A lower form may exist."}, "known_errors": ["This sort missed our check against the temperatures at which chlorosilanes and TiCl₄ begin to etch fluoride powders, which tests only an order. Over 17 cases, the energy of an atom's whole removal from one flat face in r²SCAN+rVV10 put 28 of 38 like pairs (74%) in the measured order, where the mark was 75% and chance gives 50%. Those cases rest on seven slabs, and no other ligand or sort of surface was tested.", "A search with twice the effort and another seed led DFT to a form of one of the changed surfaces over 0.1 eV lower in 11 of 46 repeated cases (by up to 1.33 eV). Those repeats were made without any deeper search. On halides, slabs with 1.5 to 2.1 times the atoms changed 12 cases' energies by 0.076 eV on average (2.1% of their mean size), and by at most 0.22. VASP, on the same structures and where it found the same total moments, changed 26 cases' energies by 0.035 eV on average (1.3% of their mean size), and by at most 0.18. A finer k-mesh changed 24 cases' energies by 0.007 eV on average (0.2% of their mean size), and by at most 0.08.", "With two or more ligands on the atom, one search alone can miss a far lower form. ", "Molecules and crystals passed our check of the changes between like cases, against measured or tabulated enthalpies, which include the vibrations that these energies lack. r²SCAN+rVV10's mean errors, with their shares of the enthalpies' mean size, were 0.17 eV (5%) for 19 sublimations of halides, 0.10 eV (9%) for 13 gaseous dimers and adducts, 0.31 eV (33%) for 9 gas reactions that each exchange two to four F for Cl (half of it from InF₃ alone) and 0.33 eV (35%) for 4 reactions that form gaseous acetylacetonates. In the first two groups its values mostly lie above the enthalpies. On r²SCAN+rVV10's structures the four shares were 4, 8, 50 and 52% in HSE06-D3(BJ); 11, 10, 39 and 46% in rev-vdW-DF2; 43, 42, 41 and 53% in RPBE; 4, 5, 35 and 24% in ωB97M-V.", "Energies are electronic ones, extrapolated to no smearing, with no zero-point, thermal or entropy terms and no spin–orbit coupling. They hold for this slab and coverage, and the slab's size wasn't varied for this case.", "These are differences between minima. No barrier was calculated, nor any decomposition of the ligands, and each gas is the one written molecule, though some would condense or form larger ones."], "doubts": ["Some of these results are doubtful; see the notes after them."], "values": [{"quantity": "energy to take up the last ligand from its acid", "definition": "[the surface with 1 dmae on its Hf atom and 1 F fewer] + Hdmae → [the surface with 2 dmae on its Hf atom and 2 F fewer] + HF", "eV": {"r²SCAN+rVV10": -0.42, "HSE06-D3(BJ)": -0.45, "rev-vdW-DF2": -0.33, "ωB97M-V": -0.61}}, {"quantity": "energy for the atom to leave with its ligands", "definition": "[the surface with 2 dmae on its Hf atom and 2 F fewer] → [the surface without its Hf atom and 4 F] + HfF₂(dmae)₂", "eV": {"r²SCAN+rVV10": 4.14, "HSE06-D3(BJ)": 3.87, "rev-vdW-DF2": 3.14, "RPBE": -0.4, "ωB97M-V": 4.45}, "agreement": "The 4 methods with dispersion agree on the sign, and span 1.31 eV, or 32% of r²SCAN+rVV10's value. RPBE, without dispersion, has the opposite sign to r²SCAN+rVV10."}, {"quantity": "energy for the atom to leave as its plain halide", "definition": "[the starting surface] → [the surface without its Hf atom and 4 F] + HfF₄", "eV": {"r²SCAN+rVV10": 2.78, "HSE06-D3(BJ)": 2.59, "rev-vdW-DF2": 2.19, "RPBE": 1.03, "ωB97M-V": 2.87}, "agreement": "The 4 methods with dispersion agree on the sign, and span 0.68 eV, or 24% of r²SCAN+rVV10's value. RPBE, without dispersion, has the same sign as r²SCAN+rVV10."}, {"quantity": "energy of the whole removal from this site", "definition": "[the starting surface] + 2 Hdmae → [the surface without its Hf atom and 4 F] + HfF₂(dmae)₂ + 2 HF", "eV": {"r²SCAN+rVV10": 2.38, "HSE06-D3(BJ)": 2.31, "rev-vdW-DF2": 1.98, "RPBE": 1.71, "ωB97M-V": 2.39}, "agreement": "The 4 methods with dispersion agree on the sign, and span 0.41 eV, or 17% of r²SCAN+rVV10's value. RPBE, without dispersion, has the same sign as r²SCAN+rVV10."}], "notes": ["With 1 dmae, 1 of the surface's own O has changed site. That state's energy includes this, on which the methods can differ much.", "With 1 dmae, the Hf atom has moved 6.5 Å from its place in the rebuilt surface.", "With 2 dmae, 1 of the surface's own O has changed site. That state's energy includes this, on which the methods can differ much.", "With 2 dmae, the Hf atom has moved 6.5 Å from its place in the rebuilt surface."], "states": {"about": "All of these are r²SCAN+rVV10's, unless a key names another method. An atom's number is its place in the cell, and a bonded neighbour is any atom within about 1.3 times the sum of the covalent radii. A slab's gap and edges are those of the whole thin slab at its k-points, surface states and underside included, so they aren't the material's own. Where a molecule has no bound empty level, its LUMO is a state of its box. The dipole is the whole cell's, and is positive where its positive end is on top. Numbers differ from state to state. Positions are those of the reacting atom, its ligands and their bonded neighbours, or of the atoms around a vacancy, with the vacuum along +z.", "each": [{"state": "the starting surface", "formula": "Hf₃₆O₄₈F₄₈", "other_starts_relaxed_by_dft_lie_higher_by_eV": [0.22, 0.35, 0.62, 0.67, 0.68, 0.76, 0.77, 0.9, 1.19], "bonded_neighbours_Å": {"Hf112": "F127 1.88, F131 1.89, F95 1.89, F125 2.19, F130 2.20, F128 2.22"}, "bonds_that_tie_it_to_the_surface_Å": {"Hf112": [2.19, 2.2, 2.22]}, "bader_charges_e": {"Hf112": 2.85}, "gap_eV": {"r²SCAN+rVV10": 5.09, "HSE06-D3(BJ)": 6.27}, "band_edges_from_the_vacuum_eV": {"r²SCAN+rVV10": {"highest_filled": -9.91, "lowest_empty": -4.83}, "HSE06-D3(BJ)": {"highest_filled": -10.78, "lowest_empty": -4.51}}, "dipole_e_Å": -0.24, "positions_Å": "F95 0.26 -3.77 18.75; Hf112 -0.50 -2.18 18.07; F125 -1.22 -0.74 16.59; F127 -1.98 -1.86 19.19; F128 0.85 -2.43 16.33; F130 -1.84 -3.41 16.84; F131 0.70 -0.86 18.68"}, {"state": "the surface with 1 dmae on its Hf atom and 1 F fewer", "formula": "Hf₃₆C₄H₁₀NO₄₉F₄₇", "other_starts_relaxed_by_dft_lie_higher_by_eV": [0.71, 0.71, 0.71, 1.62, 1.86, 2.02, 2.05, 2.05, 2.31], "bonded_neighbours_Å": {"Hf111": "F123 1.91, F131 2.04, F126 2.05, F121 2.14, O132 2.13, O108 2.30, N135 2.34"}, "bonds_that_tie_it_to_the_surface_Å": {"Hf111": [2.04, 2.05, 2.14, 2.3]}, "ligands'_bonds_to_metal_atoms_Å": ["dmae: O132–Hf102 2.16, O132–Hf111 2.13, N135–Hf111 2.34"], "rise_from_its_starting_place_Å": -0.81, "bader_charges_e": {"Hf111": 2.78, "O132": -1.24, "N135": -1.11, "sum over the ligands": -0.48}, "gap_eV": {"r²SCAN+rVV10": 5.11, "HSE06-D3(BJ)": 6.27}, "dipole_e_Å": 1.28}, {"state": "the surface with 2 dmae on its Hf atom and 2 F fewer", "formula": "Hf₃₆C₈H₂₀N₂O₅₀F₄₆", "other_starts_relaxed_by_dft_lie_higher_by_eV": [0.27, 0.51, 0.81, 1.22, 1.23, 2.6, 2.72, 2.74, 2.97], "bonded_neighbours_Å": {"Hf111": "F123 1.91, F126 2.07, F121 2.27, O131 2.09, O147 2.11, O108 2.44, N134 2.57, N150 2.63"}, "bonds_that_tie_it_to_the_surface_Å": {"Hf111": [2.07, 2.27, 2.44]}, "ligands'_bonds_to_metal_atoms_Å": ["dmae: O131–Hf111 2.09, O131–Hf113 2.17, N134–Hf111 2.57", "dmae: O147–Hf102 2.17, O147–Hf111 2.11, N150–Hf111 2.63"], "rise_from_its_starting_place_Å": -0.67, "bader_charges_e": {"Hf111": 2.76, "O131": -1.23, "N134": -1.07, "O147": -1.24, "N150": -1.07, "sum over the ligands": -1.07}, "gap_eV": {"r²SCAN+rVV10": 4.61, "HSE06-D3(BJ)": 5.67}, "band_edges_from_the_vacuum_eV": {"r²SCAN+rVV10": {"highest_filled": -6.74, "lowest_empty": -2.13}, "HSE06-D3(BJ)": {"highest_filled": -7.47, "lowest_empty": -1.8}}, "dipole_e_Å": 1.67, "positions_Å": "Hf102 -7.33 3.35 14.63; O108 -6.21 1.46 15.01; Hf111 -5.75 1.60 17.40; Hf113 -7.59 -0.25 14.97; F121 -4.29 2.97 16.31; F123 -4.73 2.28 18.88; F126 -4.27 0.63 16.32; O131 -7.22 0.16 17.07; C132 -7.50 -0.87 18.04; C133 -6.21 -1.53 18.47; N134 -5.20 -0.49 18.80; C135 -5.22 -0.23 20.25; C136 -3.84 -0.99 18.48; H137 -8.19 -1.61 17.62; H138 -8.02 -0.40 18.89; H139 -5.83 -2.16 17.68; H140 -6.39 -2.18 19.34; H141 -4.84 -1.11 20.78; H142 -6.24 -0.05 20.58; H143 -4.60 0.63 20.48; H144 -3.60 -1.84 19.12; H145 -3.79 -1.32 17.45; H146 -3.11 -0.20 18.63; O147 -6.85 3.27 16.74; C148 -7.19 4.35 17.65; C149 -7.18 3.83 19.07; N150 -7.58 2.41 19.10; C151 -7.59 2.02 20.52; C152 -8.96 2.27 18.58; H153 -6.48 5.16 17.54; H154 -8.18 4.71 17.37; H155 -7.87 4.43 19.67; H156 -6.19 3.90 19.51; H157 -8.26 2.68 21.08; H158 -6.59 2.10 20.93; H159 -7.96 1.00 20.62; H160 -9.28 1.23 18.63; H161 -9.65 2.87 19.19; H162 -9.04 2.60 17.56"}, {"state": "Hdmae", "formula": "C₄H₁₁NO", "bonded_neighbours_Å": {"H1": "O2 0.97"}, "bader_charges_e": {"H1": 0.57, "O2": -1.14, "N5": -1.05}}, {"state": "HF", "formula": "HF", "bonded_neighbours_Å": {"H1": "F2 0.92"}, "bader_charges_e": {"H1": 0.72, "F2": -0.72}}, {"state": "the surface without its Hf atom and 4 F", "formula": "Hf₃₅O₄₈F₄₄", "other_starts_relaxed_by_dft_lie_higher_by_eV": [0.29, 0.32, 0.35, 0.35, 0.69, 0.93, 1.0, 1.0, 1.02, 1.18], "bonded_neighbours_Å": {"F124": "Hf105 1.89", "F126": "Hf111 1.89", "F121": "Hf103 1.89", "Hf105": "F124 1.89, F100 2.22, O93 2.11, O110 2.14, O88 2.18, O86 2.21, O80 2.23", "F123": "Hf106 1.90", "Hf112": "F127 1.87, F116 2.10, F99 2.22, F113 2.43, O85 2.05, O110 2.12, O88 2.14", "Hf106": "F123 1.90, F119 2.18, O89 2.10, O108 2.12, O85 2.14, O91 2.23, O79 2.27"}, "gap_eV": {"r²SCAN+rVV10": 5.04, "HSE06-D3(BJ)": 6.23}, "dipole_e_Å": -0.01, "positions_Å": "Hf105 -3.50 9.35 14.50; Hf106 2.61 13.06 14.53; Hf112 -0.61 10.79 15.18; F121 -6.46 10.78 16.63; F123 2.82 12.85 16.41; F124 -3.72 9.42 16.38; F126 -7.11 7.24 16.94"}, {"state": "HfF₂(dmae)₂", "formula": "HfC₈H₂₀N₂O₂F₂", "other_starts_relaxed_by_dft_lie_higher_by_eV": [0.02], "bonded_neighbours_Å": {"Hf1": "F2 1.93, F3 1.95, O20 1.98, O4 1.99, N7 2.49, N23 2.49"}, "bader_charges_e": {"Hf1": 2.71, "F2": -0.74, "F3": -0.75, "O4": -1.23, "N7": -1.09, "O20": -1.22, "N23": -1.08}, "homo_lumo_gap_eV": {"r²SCAN+rVV10": 5.85, "HSE06-D3(BJ)": 6.37}, "positions_Å": "Hf1 9.85 7.95 8.94; F2 10.82 6.29 9.13; F3 9.29 8.35 10.77; O4 10.82 9.01 7.56; C5 12.13 9.49 7.63; C6 12.85 8.85 8.81; N7 11.94 8.83 9.96; C8 12.45 7.96 11.03; C9 11.72 10.17 10.50; H10 12.68 9.26 6.70; H11 12.13 10.59 7.72; H12 13.79 9.37 9.05; H13 13.08 7.81 8.57; H14 13.40 8.35 11.43; H15 12.60 6.96 10.63; H16 11.71 7.91 11.83; H17 11.00 10.11 11.31; H18 12.65 10.61 10.87; H19 11.32 10.82 9.72; O20 8.38 7.11 7.91; C21 7.36 7.76 7.21; C22 7.65 9.26 7.17; N23 8.12 9.69 8.50; C24 8.62 11.07 8.43; C25 7.04 9.62 9.49; H26 7.29 7.38 6.18; H27 6.39 7.56 7.69; H28 6.76 9.84 6.86; H29 8.46 9.45 6.47; H30 7.82 11.76 8.12; H31 9.44 11.12 7.71; H32 8.98 11.38 9.41; H33 7.41 9.96 10.45; H34 6.19 10.23 9.18; H35 6.71 8.58 9.61"}, {"state": "HfF₄", "formula": "HfF₄", "bonded_neighbours_Å": {"Hf1": "F5 1.89, F2 1.89, F4 1.89, F3 1.89"}, "bader_charges_e": {"Hf1": 2.78, "F5": -0.69}}]}, "notes_on_the_results": {"doubts": ["In the surface with 1 dmae on its Hf atom and 1 F fewer, 3 atoms that lay over 6 Å from the site have moved by over 0.9 Å, so its energy includes a wider rearrangement, and may depend on the cell.", "In the surface with 2 dmae on its Hf atom and 2 F fewer, 3 atoms that lay over 6 Å from the site have moved by over 0.9 Å, so its energy includes a wider rearrangement, and may depend on the cell."]}, "run_times": ["r²SCAN+rVV10 relaxation in our DFT code, with the learned potential PET-MAD choosing the steps, 46 runs (127 to 162 atoms): 49 to 375 s each on 16 vCPUs (AMD EPYC, AMD EPYC 9755, Intel Xeon).", "r²SCAN+rVV10 single point in our DFT code, with a search for lower electronic states, 46 runs (127 to 162 atoms): 107 to 450 s each on 16 vCPUs (AMD EPYC, AMD EPYC 9755, Intel Xeon, Intel Xeon 6975P-C).", "search for low forms with the learned potential PET-MAD and D3(BJ), 12 runs (127 to 162 atoms): 1,210 to 7,821 s each on 16 vCPUs (AMD EPYC, Intel Xeon).", "search for low forms with the learned potential PET-MAD and D3(BJ), 2 runs (132 atoms): 2,645 to 3,143 s each on 32 vCPUs (AMD EPYC).", "rev-vdW-DF2 single point in our DFT code, with a search for lower electronic states, 5 runs (127 to 162 atoms): 71 to 177 s each on 16 vCPUs (AMD EPYC, AMD EPYC 9755).", "RPBE single point in our DFT code, with a search for lower electronic states, 5 runs (127 to 162 atoms): 51 to 157 s each on 16 vCPUs (AMD EPYC, AMD EPYC 9755).", "HSE06-D3(BJ) single point in our DFT code, with a search for lower electronic states, 5 runs (127 to 162 atoms): 23 to 33 s each on one H100.", "ωB97M-V single point in our DFT code, with a search for lower electronic states, 5 runs (127 to 162 atoms): 56 to 74 s each on one H100.", "search for a molecule's low forms with the learned potential OrbMol-v2, 4 runs (2 to 35 atoms): 16 to 88 s each on 8 vCPUs (AMD EPYC, Intel Xeon).", "r²SCAN+rVV10 relaxation of a molecule in our DFT code, with the learned potential OrbMol-v2 choosing the steps, 5 runs (2 to 35 atoms): 12 to 207 s each on 16 vCPUs (AMD EPYC, Intel Xeon).", "r²SCAN+rVV10 single point of a molecule in our DFT code, with a search for lower electronic states, 3 runs (2 to 17 atoms): 32 to 57 s each on 8 vCPUs (AMD EPYC).", "rev-vdW-DF2 single point of a molecule in our DFT code, with a search for lower electronic states, 3 runs (2 to 17 atoms): 18 to 31 s each on 8 vCPUs (AMD EPYC).", "RPBE single point of a molecule in our DFT code, with a search for lower electronic states, 3 runs (2 to 17 atoms): 9 to 18 s each on 8 vCPUs (AMD EPYC).", "HSE06-D3(BJ) single point of a molecule in our DFT code, with a search for lower electronic states, 2 runs (5 to 17 atoms): 11 to 17 s each on one H200.", "ωB97M-V single point of a molecule in our DFT code, with a search for lower electronic states (17 atoms): 19 s on one H200.", "HSE06-D3(BJ) single point of a molecule in our DFT code, with a search for lower electronic states (2 atoms): 19 s on 8 vCPUs (AMD EPYC).", "ωB97M-V single point of a molecule in our DFT code, with a search for lower electronic states (2 atoms): 66 s on 8 vCPUs (AMD EPYC).", "r²SCAN+rVV10 single point of a molecule in our DFT code, with a search for lower electronic states, 2 runs (35 atoms): 72 to 199 s each on 16 vCPUs (AMD EPYC, Intel Xeon).", "rev-vdW-DF2 single point of a molecule in our DFT code, with a search for lower electronic states (35 atoms): 52 s on 16 vCPUs (AMD EPYC).", "RPBE single point of a molecule in our DFT code, with a search for lower electronic states (35 atoms): 36 s on 16 vCPUs (Intel Xeon).", "HSE06-D3(BJ) single point of a molecule in our DFT code, with a search for lower electronic states (35 atoms): 217 s on 16 vCPUs (Intel Xeon).", "ωB97M-V single point of a molecule in our DFT code, with a search for lower electronic states (35 atoms): 1,168 s on 16 vCPUs (Intel Xeon).", "ωB97M-V single point of a molecule in our DFT code, with a search for lower electronic states (5 atoms): 17 s on one H100."]}